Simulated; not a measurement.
{"material": "amorphous Sb₅₃Ge₇Se₂₇Te₁₃", "family": "selector and phase-change alloys", "design": {"base": "Sb", "second": "Se", "second_percent": 27, "third": "Te", "third_percent": 13, "fourth": "Ge", "fourth_percent": 7}, "nominal_atomic_percent": {"Ge": 7.0, "Sb": 53.0, "Se": 27.0, "Te": 13.0}, "method": "One cell of this glass, which learned potentials quenched from the melt and DFT then relaxed. One cell's values scatter about the glass's. The melts were cooled under a load, which was chosen to bring six trial glasses near their measured densities. So fast a quench leaves more disorder than a real glass has, and the composition may really crystallise or unmix. VASP then calculated the cells in r²SCAN+rVV10 at one k-point, without spin. A cell counts as relaxed if no force is over 0.15 eV/Å. A learned potential proposes how the ions follow a strain or a field, and directions in which it slides are pinned. That can leave one cell's modulus a fifth too high. The moduli are Voigt's averages, an upper bound. Neighbours are counted within 0.4 Å of the sum of their covalent radii but not across four-membered rings, and their means are over the atoms. The mean bond length averages each kind of bond's median. The formation energy is from the elements' crystals and molecules, whose runs had their own cutoff and k-meshes, with no correction. The electrons' responses are plain r²SCAN's. The spectrum is of independent electrons on a finer mesh, with the empty bands raised by HSE06's shift. Tauc's line is fitted where α is 100,000 to 400,000 per cm. The index is at 1550 nm, from that spectrum alone. The index leaves out the defects' absorption, below the Tauc gap or under 0.25 eV in r²SCAN. A nearly gapless cell's index can be a fifth from the others'.", "check_against_measurements": {"summary": "Against measurements on chalcogenide films and glasses, this method's mean error, and its root-mean-square error in a change, were: density 3% low and 4% (32 cases, and 1 with no value); Young's modulus 14% low and 20% (32 cases); index 7% high and 11% (18 cases); dielectric constant κ 4% high and 24% (8 cases, and 2 with no value); Tauc gap 22% low and 29% (27 cases). Over amorphous materials of all sorts, they were 1% high and 2% for 50 bond lengths, and 1% high and 13% for 53 coordination numbers. Between like materials the Tauc gap did no better than predicting no change. There were too few cases to judge dielectric constant κ. No formation energy or thermal conductivity was compared.", "properties": {"density": {"bar": "met", "least_change_taken_as_resolved": "10%"}, "Young's modulus": {"bar": "missed, with an error in a change of 20%, against a bar of 13% and 44% for predicting no change", "least_change_taken_as_resolved": "22%"}, "refractive index": {"bar": "missed, with an error in a change of 11%, against a bar of 3.5% and 22% for predicting no change", "least_change_taken_as_resolved": "13%"}, "mean bond length": {"bar": "missed, with an error in a change of 2.7% among films, against a bar of 2% and 22% for predicting no change", "least_change_taken_as_resolved": "4%"}, "mean coordination number": {"bar": "missed, with an error in a change of 13% (15% among films), against a bar of 10% and 69% for predicting no change", "least_change_taken_as_resolved": "17%"}}, "failed": {"Tauc gap, between like materials": "an error in a change of 29%, against a bar of 9% and 24% for predicting no change"}}, "atoms_in_the_cell": {"Ge": 7, "Sb": 54, "Se": 27, "Te": 13}, "density_g_per_cm3": 5.755, "youngs_modulus_gpa": 29.449, "mean_coordination": 2.812, "mean_bond_length_angstrom": 2.788, "formation_energy_ev_per_atom": -0.021, "refractive_index": 4.849, "tauc_gap_ev": 0.507, "bulk_modulus_gpa": 22.424, "shear_modulus_gpa": 11.494, "hse06_gap_between_levels_at_gamma_ev": 0.509, "failures": ["It gave no response to a field. Its gap in r²SCAN is under 0.25 eV, which is too narrow for a finite field."], "structure_from_the_learned_potential": {"cubic_cell_side_angstrom": 14.447, "positions_angstrom": {"Ge": [[4.521, 6.603, 6.917], [5.714, 11.172, 3.648], [10.203, 5.735, 11.507], [1.115, 0.565, 3.789], [12.172, 4.408, 0.222], [8.37, 5.128, 0.546], [6.742, 11.731, 1.489]], "Sb": [[6.733, 9.726, 8.211], [0.966, 10.661, 0.409], [7.732, 14.264, 4.361], [14.306, 7.884, 11.99], [7.224, 9.258, 4.786], [8.812, 13.254, 13.326], [0.066, 9.663, 8.229], [14.308, 1.817, 8.644], [13.897, 6.507, 0.001], [3.198, 14.158, 11.35], [13.42, 5.706, 8.655], [4.61, 8.313, 1.046], [1.882, 6.473, 10.176], [6.106, 12.545, 7.878], [2.561, 3.495, 5.531], [10.628, 14.209, 8.013], [5.142, 1.915, 8.733], [9.658, 6.036, 3.89], [9.743, 10.017, 3.482], [7.153, 6.131, 9.212], [3.741, 6.301, 12.425], [1.345, 12.209, 7.313], [0.391, 13.461, 0.89], [2.751, 9.261, 9.889], [11.029, 5.999, 6.927], [0.933, 7.631, 2.366], [10.892, 0.737, 14.317], [11.794, 0.274, 11.617], [11.799, 7.765, 10.654], [2.112, 8.815, 4.894], [11.854, 12.674, 4.414], [11.608, 11.797, 9.353], [7.81, 2.5, 5.565], [9.901, 3.657, 13.239], [5.457, 8.834, 10.675], [1.033, 2.459, 12.53], [0.237, 10.78, 12.085], [5.461, 4.149, 10.54], [6.156, 13.856, 14.399], [11.977, 10.271, 6.903], [5.064, 13.276, 5.189], [4.255, 2.203, 2.111], [11.969, 11.775, 12.331], [13.108, 9.784, 2.041], [3.0, 5.451, 1.966], [5.968, 11.312, 12.012], [4.059, 9.172, 7.327], [11.892, 4.598, 2.889], [6.88, 9.682, 14.28], [12.451, 2.089, 4.355], [14.103, 5.873, 4.216], [9.008, 7.745, 1.604], [9.934, 9.537, 12.187], [6.985, 2.801, 12.638]], "Se": [[12.777, 13.953, 6.466], [6.705, 5.75, 6.588], [3.433, 5.039, 8.297], [6.668, 7.428, 3.002], [2.056, 2.333, 9.896], [14.222, 3.837, 6.944], [8.587, 3.926, 2.675], [14.355, 12.802, 9.366], [4.958, 3.075, 4.476], [3.582, 6.654, 4.648], [9.044, 12.059, 2.013], [1.983, 4.973, 13.964], [9.062, 10.876, 10.142], [5.711, 0.239, 10.667], [3.415, 1.631, 13.248], [1.984, 0.976, 6.111], [3.506, 12.231, 8.846], [11.772, 8.164, 0.431], [1.434, 3.481, 3.071], [3.706, 10.203, 2.709], [2.9, 8.644, 13.411], [6.1, 4.596, 14.389], [3.234, 14.293, 2.618], [3.622, 12.021, 12.881], [7.624, 1.559, 7.989], [0.765, 7.545, 6.897], [10.88, 0.437, 3.187]], "Te": [[9.497, 4.532, 9.279], [12.178, 7.882, 4.784], [8.061, 7.089, 12.12], [9.999, 8.449, 7.852], [7.006, 1.317, 1.82], [13.642, 2.317, 0.611], [0.289, 14.103, 12.485], [0.25, 12.257, 3.887], [9.014, 12.461, 6.489], [10.606, 2.665, 6.394], [12.125, 12.619, 0.726], [12.684, 3.41, 10.463], [8.935, 0.403, 11.02]]}}, "structure_relaxed_by_dft": {"cubic_cell_side_angstrom": 14.64, "positions_angstrom": {"Ge": [[4.614, 6.525, 7.067], [5.917, 11.183, 3.675], [10.506, 5.367, 12.07], [0.981, 0.796, 3.913], [11.872, 5.13, 14.611], [8.292, 4.85, 0.592], [6.856, 11.853, 1.51]], "Sb": [[6.997, 9.642, 8.228], [1.267, 11.277, 0.41], [7.878, 14.5, 4.411], [14.469, 8.285, 12.2], [7.308, 9.158, 4.749], [8.417, 13.177, 13.401], [0.234, 9.666, 8.389], [0.016, 1.689, 8.177], [14.073, 6.821, 0.014], [3.294, 14.256, 11.438], [13.531, 5.559, 8.86], [4.724, 8.474, 0.965], [1.757, 6.796, 10.627], [6.738, 12.551, 7.916], [2.422, 3.885, 5.517], [10.868, 14.255, 8.253], [5.131, 2.011, 8.743], [9.89, 5.869, 3.879], [9.799, 9.98, 3.534], [7.193, 6.038, 9.696], [3.626, 6.541, 12.799], [1.622, 12.171, 7.483], [0.183, 13.932, 0.998], [3.001, 9.498, 10.169], [11.102, 6.168, 7.273], [0.979, 7.805, 2.443], [10.861, 1.29, 14.248], [11.822, 0.108, 11.751], [11.945, 7.639, 10.955], [2.416, 8.88, 4.996], [12.038, 13.118, 4.297], [12.369, 12.021, 9.386], [7.8, 2.581, 5.604], [9.089, 3.246, 13.107], [5.702, 8.699, 10.665], [0.771, 2.755, 12.031], [0.356, 11.282, 12.324], [5.119, 4.2, 10.688], [5.891, 13.964, 0.082], [12.544, 10.38, 6.823], [5.398, 13.242, 5.392], [4.114, 2.244, 2.261], [12.139, 11.884, 12.435], [13.594, 10.306, 1.962], [2.903, 5.591, 1.931], [6.533, 11.357, 12.015], [4.207, 9.12, 7.572], [12.291, 4.821, 2.788], [7.064, 9.794, 14.467], [12.602, 2.393, 4.515], [14.35, 6.116, 4.348], [9.226, 7.684, 1.676], [10.066, 9.284, 12.549], [5.942, 2.503, 12.935]], "Se": [[12.876, 14.271, 6.498], [6.866, 5.765, 7.039], [3.312, 4.815, 8.035], [6.816, 7.384, 2.869], [2.045, 2.179, 9.781], [14.259, 3.971, 6.879], [8.968, 3.681, 2.712], [0.084, 13.205, 9.375], [4.827, 3.244, 4.571], [3.933, 6.765, 4.705], [9.171, 12.117, 2.13], [1.917, 5.084, 14.197], [8.957, 10.605, 10.639], [5.69, 0.249, 10.633], [3.363, 1.685, 13.267], [2.02, 1.281, 6.247], [3.677, 12.231, 9.03], [12.162, 8.639, 0.54], [1.329, 3.604, 2.791], [3.857, 10.282, 2.739], [2.9, 8.937, 13.671], [5.873, 4.368, 0.198], [3.099, 14.562, 2.935], [4.045, 12.294, 13.015], [7.625, 1.63, 8.068], [1.072, 7.645, 7.024], [11.413, 0.678, 3.008]], "Te": [[9.742, 4.614, 9.515], [12.355, 8.028, 4.958], [8.339, 6.91, 12.631], [10.67, 8.813, 8.354], [6.891, 1.223, 2.069], [13.213, 2.82, 14.559], [0.201, 14.623, 12.77], [0.218, 12.746, 4.007], [9.349, 12.452, 6.668], [10.556, 2.756, 6.443], [12.248, 12.663, 0.799], [12.841, 3.18, 10.411], [9.019, 0.015, 11.105]]}}, "run_times": ["melt and quench on a learned NEP in LAMMPS, and an anneal on PET-MAD-S 1.6, 6 runs (99 to 101 atoms): 990 to 1,607 s each on 4 vCPUs (AMD EPYC).", "r²SCAN+rVV10 relaxation in VASP, 6 runs (99 to 101 atoms): 497 to 2,903 s each on 16 vCPUs (AMD EPYC, Intel Xeon).", "r²SCAN response to a field in VASP (99 atoms): 8,650 s on 16 vCPUs (AMD EPYC).", "r²SCAN+rVV10 force constants in VASP (99 atoms): 626 s on 16 vCPUs (AMD EPYC).", "r²SCAN+rVV10 elastic constants in VASP, with no result: 3,734 s on 16 vCPUs (AMD EPYC).", "HSE06 levels in VASP, 4 runs (99 to 101 atoms): 195 to 265 s each on 16 vCPUs (AMD EPYC, Intel Xeon).", "r²SCAN optical spectrum in VASP, 4 runs (99 to 101 atoms): 574 to 934 s each on 16 vCPUs (AMD EPYC).", "r²SCAN response to a field in VASP, with no result, 3 runs: 127 to 11,694 s each on 16 vCPUs (AMD EPYC).", "r²SCAN+rVV10 elastic constants in VASP, 5 runs (99 to 101 atoms): 1,058 to 1,572 s each on 16 vCPUs (AMD EPYC)."]}